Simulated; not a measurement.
{"formula": "ThFe4P12", "space_group": "Im-3", "property": "Seebeck coefficient against doping and temperature", "of": {"carriers": "holes"}, "method": {"name": "Boltzmann equation at a constant relaxation time, on HSE06's bands with spin–orbit coupling, as our own script fitted them to its levels and r²SCAN's", "program": "The DFT code and BoltzTraP2 26.3.1", "known_error": "In our tests on 16 doped crystals with gaps under 1 eV in r²SCAN, it missed 66 measured coefficients by 20 μV/K in the median, and nine in ten by under 70."}, "notes": ["BoltzTraP2 interpolated the bands from 343 k-points that symmetry leaves distinct, and misses further points near the edges by about 2 meV.", "Each mass is that of one parabolic band with as many holes and the same conductivity or Seebeck coefficient. Those are of the holes alone, and count the undoped crystal's own among them.", "While one sign of carrier conducts, the coefficient depends on how the relaxation time changes with energy, and not on its length. The second set of values has scattering in proportion to the density of states, which in doped crystals missed measurements by more, nearly always falling short, and sometimes had the wrong sign.", "Doping only moves the Fermi level in the static crystal's bands, which is crude at 10²¹ per cm³. Phonon drag and polarons are left out, and whether the crystal can be so doped or so heated isn't calculated."], "caution": "Some of these results are doubtful; see the notes after them.", "structure": {"cell": {"a": 7.781}, "sites": [["Th", "2a", 0, 0, 0], ["Fe", "8c", 0.25, 0.25, 0.25], ["P", "24g", 0, 0.1517, 0.3516]], "relaxed_in": "r²SCAN", "starting_structure": "a measured one from the Crystallography Open Database"}, "values": {"net_doping_per_cm3": [1e+18, 1e+19, 1e+20, 1e+21], "seebeck_coefficient_microvolt_per_K": {"300 K": [325, 145, 42, null], "600 K": [418, 228, 83, null], "900 K": [451, 283, 121, null]}, "seebeck_coefficient_with_scattering_by_density_of_states_microvolt_per_K": {"300 K": [275, 102, 20, null], "600 K": [362, 175, 46, null], "900 K": [412, 224, 69, null]}, "conductivity_over_relaxation_time_1e18_per_ohm_m_s": {"300 K": [0.1, 0.97, 8.1, null], "600 K": [0.093, 0.91, 8.0, null], "900 K": [0.093, 0.86, 7.8, null]}, "undoped_seebeck_coefficient_microvolt_per_K": {"600 K": 350, "900 K": 230}, "undoped_seebeck_coefficient_with_scattering_by_density_of_states_microvolt_per_K": {"600 K": 824, "900 K": 537}, "undoped_conductivity_over_relaxation_time_1e18_per_ohm_m_s": {"600 K": 0.00053, "900 K": 0.026}, "undoped_carriers_of_each_sign_per_cm3": {"600 K": 4200000000000000.0, "900 K": 2.2e+17}, "fermi_level_below_the_valence_band_top_eV": {"300 K": [-0.03, 0.05, 0.25, null], "600 K": [-0.12, 0.01, 0.24, null], "900 K": [-0.23, -0.05, 0.22, null]}, "conductivity_mass_in_electron_masses": {"300 K": [0.28, 0.29, 0.35, null], "600 K": [0.3, 0.31, 0.35, null], "900 K": [0.32, 0.33, 0.36, null]}, "seebeck_mass_in_electron_masses": {"300 K": [0.27, 0.27, 0.3, null], "600 K": [0.28, 0.28, 0.31, null], "900 K": [0.29, 0.3, 0.33, null]}, "highest_power_factor_over_relaxation_time_1e10_W_per_m_K2_s": {"300 K": 2.0, "600 K": 5.8, "900 K": 12}, "doping_at_that_power_factor_per_cm3": {"300 K": 1e+19, "600 K": 4e+19, "900 K": 4e+20}, "seebeck_coefficient_at_that_power_factor_microvolt_per_K": {"300 K": 128, "600 K": 126, "900 K": 72}, "with_a_coefficient_of_at_least_100_microvolt_per_K": {"highest_power_factor_over_relaxation_time_1e10_W_per_m_K2_s": {"900 K": 11}, "doping_at_that_power_factor_per_cm3": {"900 K": 1e+20}, "seebeck_coefficient_at_that_power_factor_microvolt_per_K": {"900 K": 102}}, "gap_of_these_bands_eV": 1.05}, "ground_state": {"method": "r²SCAN", "program": "dft", "energy_above_hull_meV_per_atom": 0, "magnetic_order": "none"}, "notes_on_the_results": {"notes": ["The bands are r²SCAN's, corrected by a fit to HSE06's own levels at 46 k-points. Near the edges the fit misses a point that is left out of it by about 18 meV, on average.", "The bands have a gap of 1.05 eV, against a gap of 0.77 eV in r²SCAN with spin–orbit coupling. HSE06 places f bands only roughly, so these results would be unreliable if the narrow f bands of Th lay near a band edge, which this calculation doesn't tell.", "Within 0.3 eV of their top, the valence bands have maxima at Γ (one valley). Near the conduction band's bottom the fit misses one of HSE06's own levels by 85 meV.", "The undoped crystal's own electrons and holes change the coefficient by 10 μV/K or more up to 10¹⁸ per cm³ at 900 K, and the second set's often at heavier doping and lower temperature too. Those values hang on the gap, and on giving electrons and holes the same relaxation time.", "The undoped values hang on the gap, and the coefficient above all on the assumption that electrons and holes have the same relaxation time. At 600 K they hold only for a perfect crystal, since a real one's defects can outnumber so few carriers. At 600 K the coefficient can be tens of μV/K off, since the sums count no state over 18 kT from the Fermi level. At 300 K the gap is too wide for the sums to give them.", "A null Seebeck coefficient at one doping is where the Fermi level would lie over 0.5 eV beyond the gap, which wasn't calculated.", "The highest power factor is sought among the dopings of 10¹⁷ to 10²¹ per cm³ that give the coefficient the carriers' own sign, and leave the Fermi level within 0.5 eV of the gap. At 900 K it is still rising at one of those limits. At 900 K its coefficient is under 100 μV/K in size, so the carriers' own conduction of heat would leave a poor thermoelectric.", "The remaining notes are on the crystal's structure and ground state.", "At its size, the gap in r²SCAN is typically 20 to 40% too narrow, by our tests, and can be under half the real one."]}, "run_times": {"this_property": ["r²SCAN+SOC single point with band energies, 8 runs (17 atoms, 5×5×5 k-mesh): from 9 s (bands at 12 k-points) to 82 s (bands at 64 k-points) on 16 vCPUs, summing to 5.4 min.", "Gaussian-process model of a hybrid's correction to the bands, 4 runs: 1 to 2 s each on 4 vCPUs (AMD EPYC), summing to 7 s.", "HSE06+SOC single point with band energies, 4 runs (17 atoms, 3×3×3 k-mesh, light settings): from 3.0 min (bands at 9 k-points) to 4.2 min (bands at 12 k-points) on 16 vCPUs (Intel Xeon), summing to 14 min.", "BoltzTraP2, band interpolation and Boltzmann transport (17 atoms, 8 bands, 343 irreducible k-points): 4 s on 4 vCPUs (AMD EPYC).", "BoltzTraP2, band interpolation and search for valleys (17 atoms, 8 bands, 343 irreducible k-points): 2 s on 4 vCPUs (AMD EPYC).", "Together these used 5.2 vCPU-hours."]}}